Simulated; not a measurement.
{"formula": "C14H10Cl2N2", "space_group": "P2_1/c", "property": "Bader charges", "method": {"name": "r²SCAN+rVV10, with Bader's analysis of the density", "program": "our DFT code", "known_error": "In our tests on over 100 crystals, our DFT code's and VASP's mean charges of an element differed by 0.01 e in the median, and by about 0.3 e at most, in perchlorates, where our DFT code's match a calculation with all the electrons."}, "notes": ["Sites are numbered by element in the order of the structure's list, and are given only where an element's atoms differ by 0.05 e or more.", "A Bader charge is not an oxidation state: in a salt it's usually smaller, and in an alloy it also counts how the atoms share the space.", "Our own script averages the atoms' charges, and gives any maximum of the density on a bond between two like atoms of a non-metal or metalloid to those atoms.", "The remaining notes are on the crystal's structure and ground state.", "In a crystal of molecules, the gap in r²SCAN+rVV10 was typically 35 to 45% narrower than by G₀W₀ in our tests."], "values": {"mean_charges_e": {"C": 0.1, "H": 0.08, "N": -0.83, "Cl": -0.27}, "charges_of_unlike_sites_e": {"C1": 0.68, "C2": -0.02, "C3": 0.0, "C4": 0.02, "C5": -0.02, "C6": 0.03, "C7": 0.02}, "mean_basin_volumes_Å3": {"C": 10.2, "H": 6.3, "N": 15.0, "Cl": 30.2}}, "structure": {"cell": {"a": 3.797, "b": 6.941, "c": 22.546, "beta": 92.04}, "sites": [["C", "4e", 0.0201, 0.1208, 0.4357], ["C", "4e", 0.0082, 0.6742, 0.6537], ["C", "4e", 0.0799, 0.701, 0.5938], ["C", "4e", 0.1025, 0.5044, 0.6825], ["C", "4e", 0.2436, 0.5522, 0.5632], ["C", "4e", 0.2688, 0.1389, 0.1509], ["C", "4e", 0.3385, 0.1183, 0.0911], ["H", "4e", 0.0461, 0.4832, 0.7287], ["H", "4e", 0.1252, 0.2135, 0.3223], ["H", "4e", 0.1667, 0.014, 0.4109], ["H", "4e", 0.2914, 0.5736, 0.5166], ["H", "4e", 0.4667, 0.2324, 0.0671], ["N", "4e", 0.061, 0.588, 0.0102], ["Cl", "4e", 0.3979, 0.1509, 0.6876]], "relaxed_in": "r²SCAN+rVV10", "starting_structure": "a measured one from the Crystallography Open Database"}, "ground_state": {"method": "r²SCAN+rVV10", "program": "our DFT code", "energy_above_hull_meV_per_atom": 350, "magnetic_order": "none"}, "notes_on_the_results": {"notes": ["The remaining notes are on the crystal's structure and ground state.", "Its volume ends 5% smaller than in the measured structure from which it began. The calculation leaves out thermal and zero-point expansion."]}, "run_times": {"this_property": ["Our DFT code, r²SCAN+rVV10 single point with Bader charges (56 atoms, 72 k-points): 28 s on 16 vCPUs (AMD EPYC)."]}}